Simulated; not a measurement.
{"step": "Mo(NH3)F6* → Mo(NH2)(HF)F5*", "face": "β-Mo₂N(001)", "about": "Part of a network of reactions for the thermal atomic layer deposition of Mo2N on itself. The slab was cut from the crystal at rev-vdW-DF2's lattice (a = 4.244, c = 7.987 Å), and is 10.3 Å thick, with its lowest 67% of atoms held and Mo and N outermost. In rev-vdW-DF2 it had the lowest surface energy of 12 endings with the film's own formula, of 8 low-index faces that aren't polar, each in its smallest cell. In rev-vdW-DF2's tests of this slab with Cl, CO and an adatom, a finer k-mesh than the energies' moved an energy of adsorption by up to 0.03 eV (1.3%), a wider cell (where the site was the same) by 0.01 eV (0.4%), and more held layers by 0.01 eV (0.6%), where the percentages are of those energies' mean size. In rev-vdW-DF2 3.5% of the bulk crystal's phonon modes are imaginary, down to 125i cm⁻¹, so it may distort, though this slab didn't. By that functional's static energies this ending would take up more N wherever the film is stable, so a lone fragment here binds to a face that would probably be partly covered. Vibrations are taken on a rigid slab, so by the reduced mass the stretch of a bond to one of its N, other than H's, can be a quarter or more too low. The film is taken to be this form of the crystal, though it may grow in another, or be amorphous.", "method": "Plane-wave PAW DFT in our DFT code. rev-vdW-DF2 made the structures and vibrations, from starts that learned potentials proposed, and r²SCAN+rVV10, optB88-vdW and RPBE are single points on those structures. optB88-vdW is close kin to rev-vdW-DF2, so their agreement shows little, and RPBE has no dispersion, so it binds large fragments too weakly. A star marks what is adsorbed. Each fragment is alone in its cell on a clean face, where a film that grows is crowded and rough. Energies are electronic, with no zero-point energy unless they say so. The slab is Mo72N36, with its lowest 72 atoms held, in a cell of 1.08 nm² by 27.5 Å, with a dipole correction. Its k-mesh is 2×2 shifted for structures and 3×3 shifted for energies, which are extrapolated from a Gaussian smearing of 0.2 eV. Each energy had a search for lower electronic states. rev-vdW-DF2's also tested for a magnet, and the other methods have spin only where it found one. Wavenumbers are with the slab held still, so by the reduced mass the stretch of a bond to one of its atoms is too low, by up to about half where that atom is much the lighter. Reactants and products are each at their lowest found, and apart, from runs that aren't among those timed here. Atoms count as bonded within 1.22 times the sum of their covalent radii plus 0.1 Å, and hollows of different stacking aren't told apart.", "search": "The learned potential PET-MAD began 36 scans and 80 guesses with the bonds half made, and refined the lowest, which it also tried at 24 other places. Another learned potential climbed from 32 copies of the lowest tops. DFT tried 4 of the lowest paths, and a lower one may exist. Moves between sites and conformers are taken to be faster than the step. One calculator jumped between all these structures, which is the likely cause of any warning on its trajectory's energy.", "known_errors": ["Against 15 barriers of small molecules on Ru, Rh, Ir and NiAl, derived from measurements (three are those of functionals that match molecular beams, one of them RPBE), the mean absolute error was 0.41 eV (46% of the mean size) in rev-vdW-DF2, 0.50 (55%) in r²SCAN+rVV10, 0.35 (39%) in optB88-vdW and 0.16 (18%) in RPBE. On average rev-vdW-DF2 put the 7 from the gas 0.56 eV (77%) too low, the 5 splittings on the surface 0.29 eV (31%) too low and the 3 recombinations 0.28 eV (22%) too high. In rev-vdW-DF2, 29 differences between them of over 0.2 eV (0.87 on average) were 58% off, and 86% had the right sign. So rev-vdW-DF2 missed our pass mark (0.2 eV and 25%, with differences under 50% off and 85% right in sign). RPBE met it. Trends between faces are barely tested. No measured case had a halogen, a precursor or a large ligand, or was on Mo or a silicide.", "In all 26 whole reactions that were checked against tabulated enthalpies (of metal halides, carbonyls and RuO₄), all four methods put the way from the gaseous precursor to the film too far uphill, by a mean 1.6 to 1.9 eV a molecule (47% to 57% of the mean size). Their spread doesn't show this error, and how it's shared among the steps is unknown.", "A random 162 steps were searched again on PET-MAD alone, about three times as hard and from another seed. In rev-vdW-DF2 its top was over 0.1 eV lower (about 14% of a typical barrier) in 24, and that much higher in 11. Only 10 of the lower ones were converged saddles that lead to the products, and those were at most 0.5 eV lower.", "As a test of the program alone, VASP made r²SCAN+rVV10 single points on the same structures for 1099 steps of smaller fragments without spin. Its barriers differed from our DFT code's by a mean 0.004 eV (0.6% of their mean size), and by at most 0.03."], "outcome": "On the lowest proposed path DFT couldn't converge this step's saddle, so the barrier is only an estimate, which may be too high or too low. The top is no stationary point: DFT relaxed it with its reacting coordinates held where PET-MAD's path was highest, and with springs on any other bond within the adsorbate that was about to part. ", "reaction_energy_eV": {"rev-vdW-DF2": 0.83, "r²SCAN+rVV10": 0.94, "optB88-vdW": 0.89, "RPBE": 0.88, "range": "0.11 eV, 12% of their mean size (0.11 eV without RPBE)", "signs": "agree"}, "in_rev-vdW-DF2": {"apart": {"Mo(NH3)F6*": "F to 1 Mo (×4)", "Mo(NH2)(HF)F5*": "F to 1 Mo (×3); N to 1 Mo"}, "at_the_top": {"bonds_to_the_slab_Å": {"F3–Mo(s)": [2.04], "F4–Mo(s)": [2.07], "F6–Mo(s)": [2.12], "F7–Mo(s)": [2.14]}, "own_bonds_Å": {"Mo1–F2": 2.43, "Mo1–F3": 2.18, "Mo1–F4": 2.16, "Mo1–F5": 1.89, "Mo1–F6": 2.06, "Mo1–F7": 2.03, "Mo1–N8": 1.95}, "bader_charge_e": -1.44, "bader_charges_e": {"Mo1": 2.29, "F2": -0.69, "F3": -0.71, "F4": -0.71, "F5": -0.6, "F6": -0.7, "F7": -0.69, "N8": -1.09}, "work_function_eV": {"clean": 4.15, "with_it": 4.32}, "d_band_centre_of_the_bonded_atoms_when_clean_eV": -0.3, "moment_of_the_cell_μB": 1.94, "largest_move_of_a_slab_atom_Å": 0.09, "wavenumbers_cm-1": "458i 25i 54 67 99 112 129 142 162 175 198 227 234 247 263 264 289 306 339 390 411 419 425 483 508 514 594 654 735 1480 3386 3499 3856", "structure_Å": "Mo1 0.00 0.00 2.79; F2 1.58 -1.05 4.30; F3 1.38 1.28 1.70; F4 -1.28 -1.38 1.71; F5 0.39 1.35 4.05; F6 1.28 -1.32 1.86; F7 -1.32 1.26 1.91; N8 -1.09 -0.86 4.15; H9 1.18 -1.89 4.20; H10 -1.04 -0.54 5.12; H11 -1.98 -1.31 3.94; Mo(s) 1.51 1.45 -0.33; Mo(s) -1.47 -1.54 -0.34; Mo(s) 1.52 -1.55 -0.23; Mo(s) -1.50 1.45 -0.22"}}, "doubts": ["Some of these results are doubtful; see the notes after them."], "notes_on_the_results": {"doubts": ["Mo(NH3)F6* has a moment in r²SCAN+rVV10 that differs from rev-vdW-DF2's by over 2 μB, so that energy may include the slab's own magnetism.", "Mo(NH2)(HF)F5* has a moment in r²SCAN+rVV10 that differs from rev-vdW-DF2's by over 2 μB, so that energy may include the slab's own magnetism.", "The top has a moment in r²SCAN+rVV10 that differs from rev-vdW-DF2's by over 2 μB, so that energy may include the slab's own magnetism.", "The top had the program's warning on its electronic state: density in vacuum."]}, "run_times": ["a search for a fragment's poses with the learned potential PET-MAD (119 atoms): 1,955 s on 16 vCPUs (Intel Xeon).", "a search for a step's saddles with the learned potential PET-MAD (119 atoms): 4,626 s on 16 vCPUs (Intel Xeon).", "rev-vdW-DF2 search for a saddle and its ends in our DFT code, with the learned potential PET-MAD choosing the steps, 2 runs (119 atoms): 994 to 4,742 s each on 16 vCPUs (AMD EPYC).", "rev-vdW-DF2 relaxation of a slab in our DFT code (108 atoms): 56 s on 16 vCPUs (AMD EPYC).", "rev-vdW-DF2 single point on a slab in our DFT code, with a search for lower electronic states, 2 runs (108 atoms): 31 to 1,487 s each on 16 vCPUs (AMD EPYC, Intel Xeon).", "r²SCAN+rVV10 single point on a slab in our DFT code, with a search for lower electronic states (108 atoms): 227 s on 16 vCPUs (AMD EPYC).", "optB88-vdW single point on a slab in our DFT code, with a search for lower electronic states (108 atoms): 95 s on 16 vCPUs (Intel Xeon).", "RPBE single point on a slab in our DFT code, with a search for lower electronic states (108 atoms): 122 s on 16 vCPUs (Intel Xeon).", "searches for saddles and their ends with a learned potential, and not DFT (119 atoms): 65 s on one shared H100.", "rev-vdW-DF2 single point on a slab in our DFT code, with a search for lower electronic states (119 atoms): 450 s on 32 vCPUs (Intel Xeon).", "r²SCAN+rVV10 single point on a slab in our DFT code, with a search for lower electronic states (119 atoms): 669 s on 32 vCPUs (AMD EPYC).", "optB88-vdW single point on a slab in our DFT code, with a search for lower electronic states (119 atoms): 381 s on 32 vCPUs (Intel Xeon).", "RPBE single point on a slab in our DFT code, with a search for lower electronic states (119 atoms): 380 s on 32 vCPUs (AMD EPYC).", "rev-vdW-DF2 force constants of an adsorbate by finite differences in our DFT code, 2 runs (119 atoms): 1,630 to 2,376 s each on 16 vCPUs (Intel Xeon)."]}